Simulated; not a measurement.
{"formula": "PbMoO4", "space_group": "I4_1/a", "property": "an insulator's gap by self-consistent GW, with excitons in the screening", "method": {"name": "QSGW with the vertex, starting from the crystal as relaxed in r²SCAN", "program": "VASP 6.6.1; our DFT code", "as_run": ["QSGW with the vertex, by VASP on top of our DFT code's G₀W₀, on the structure that r²SCAN relaxed in our DFT code, without spin–orbit coupling or phonons. Starting from HSE06, the levels and orbitals are iterated in both G and the screening, first plainly and then with the attraction between electrons and holes in the screening."], "by_quantity": ["band gap, least direct gap: QSGW with the vertex"], "in_general": "Quasiparticle self-consistent GW, with a vertex that adds the attraction between electrons and holes to its screening, and so removes most of plain QSGW's excess. A like method missed measured gaps by 0.3 eV on average over 101 crystals (Großmann and colleagues, 2025). Spin–orbit coupling and phonons, which both narrow gaps, are left out. Our DFT code calculates the first step and VASP the further cycles. Our own scripts extrapolate the first step in plane waves and k-points, add the cycles' change, corrected for their coarse mesh, and interpolate onto denser bands.", "caveats": ["The vertex's step is from 16 k-points, with 44 filled bands and 14 empty ones. The numerical error is about ±0.40 eV, its largest part from the vertex's bands and cycles."]}, "notes": ["QSGW with the vertex, by VASP on top of our DFT code's G₀W₀, on the structure that r²SCAN relaxed in our DFT code, without spin–orbit coupling or phonons. Starting from HSE06, the levels and orbitals are iterated in both G and the screening, first plainly and then with the attraction between electrons and holes in the screening.", "The attraction between electrons and holes makes the electrons screen more strongly, and that is what narrows the gap.", "Spin–orbit coupling on Pb can narrow the gap by tenths of an eV or more where its p or d states form a band edge, above all a degenerate one."], "values": {"band_gap_by_QSGW_with_the_vertex_in_eV": 4.75, "least_direct_gap_by_QSGW_with_the_vertex_in_eV": 4.88}, "structure": {"origin_choice": 2, "cell": {"a": 5.455, "c": 12.067}, "sites": [["Pb", "4a", 0, 0.25, 0.125], ["Mo", "4b", 0, 0.25, 0.625], ["O", "16f", 0.1385, 0.0165, 0.7063]], "relaxed_in": "r²SCAN", "starting_structure": "a measured one from the Crystallography Open Database"}, "notes_on_the_results": {"notes": ["Band gap by QSGW with the vertex: 4.75 eV, indirect, from a point near k = (0.33, 0.41, 0) to a point near k = (0.47, 0.03, 0.08). The least direct gap is 4.88 eV, at a point near k = (0.47, 0.01, 0). Here k is in the reciprocal axes of the conventional cell.", "Between the two edge states HSE06 gives a gap of 3.75 eV, one step of GW from it gives 4.63, QSGW gives 4.95 and QSGW with the vertex gives 4.75."], "on_the_method": {"uncertainty_of_the_calculation": {"band gap": "0.4 eV"}}}, "run_times": {"this_calculation": ["Our DFT code, G₀W₀@HSE06 quasiparticle energies with their ground state (12 atoms, 16 k-points, 460 bands, 100 eV screening cutoff): 4.4 min on 4 vCPUs (Intel Xeon).", "Our DFT code, G₀W₀@HSE06 quasiparticle energies with their ground state (12 atoms, 32 k-points, 460 bands, 100 eV screening cutoff): 3.7 min on 16 vCPUs (Intel Xeon).", "Our DFT code, G₀W₀@r²SCAN quasiparticle energies with their ground state, 3 runs (12 atoms, 4 k-points): from 27 s (460 bands, 100 eV screening cutoff) to 2.6 min (924 bands, 165 eV screening cutoff) on 4 vCPUs (Intel Xeon), summing to 4.1 min.", "Our DFT code, G₀W₀@r²SCAN quasiparticle energies with their ground state (12 atoms, 4 k-points, 1,769 bands, 260 eV screening cutoff): 7.3 min on 16 vCPUs (Intel Xeon).", "Our DFT code, r²SCAN single point with band energies, 2 runs (12 atoms, 75 k-points): 4 s (bands at 2 k-points) and 6 s (bands at 5 k-points) on 4 vCPUs (Intel Xeon)."]}}